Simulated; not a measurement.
{"formula": "UIr2Si2", "space_group": "P4/nmm", "property": "magnetic ground state among collinear orders", "method": {"name": "r²SCAN", "program": "dft", "known_error": "On compounds of Ce, Yb and the actinides in our tests, it told rightly whether a magnet has a net moment or is an antiferromagnet in 29 of 41, and gave moments to 30 of 43 that have no magnetic order."}, "notes": ["The moments are spins alone, and a site's is that within a sphere whose radius is about 0.4 of its atom's shortest bond.", "A label such as Ir1 counts that element's sites, in the structure's order.", "The values with spin–orbit coupling rest on a further run, with no atom moved and the spins started along c. All the others leave it out.", "A real form can lie above another if it is made at high pressure or temperature. DFT can also misrank two forms, as r²SCAN puts rutile above anatase, and hcp Co above bcc.", "A partly filled 5f shell has several states in r²SCAN, and a calculation can end in one that is up to 0.1 eV per atom above the lowest, with another gap and another ranking of the magnetic orders. In our tests, r²SCAN's volumes for metals with moments on uranium ran from 4% too small to 7% too large.", "The moments on uranium are the spins alone, without the orbital moment, which opposes the spin and is usually as large or larger. The real moments on uranium, and their order, may be quite different, and in many such metals they vanish.", "The fillings of the 5f orbitals in these states weren't compared, so some of the difference between them may not be a coupling of the spins.", "DFT can miss strong correlation in the 5f bands of uranium, so the real states at the Fermi level may be quite different.", "r²SCAN can give a metal moments that are too large, or that the real one lacks, and can choose the wrong order."], "caution": "Some of these results are doubtful; see the notes after them.", "structure": {"origin_choice": 2, "cell": {"a": 4.138, "c": 9.788}, "sites": [["U", "2c", 0.25, 0.25, 0.2563], ["Ir", "2a", 0.75, 0.25, 0], ["Ir", "2c", 0.25, 0.25, 0.6275], ["Si", "2b", 0.75, 0.25, 0.5], ["Si", "2c", 0.25, 0.25, 0.8687]], "relaxed_in": "r²SCAN", "starting_structure": "a measured one from the Crystallography Open Database"}, "values": {"magnetic_order": "antiferromagnetic", "kind_of_order_is_decided_in_this_method": true, "net_moment_μB_per_formula_unit": 0.0, "site_moments_μB": {"U": [2.17, -2.17], "Ir1": [0.04, -0.04]}, "with_spin_orbit": {"sizes_of_spin_moments_μB": {"U": 1.92}}, "without_it_on_the_same_k_points": {"sizes_of_spin_moments_μB": {"U": 2.16}}, "list_of_orders": [{"order": "the ground state's order (spins opposed in half of the U–U pairs at 4.14 Å, half at 5.59 Å, half at 5.82 Å and all at 5.85 Å)", "energy_meV_per_magnetic_atom": -39}, {"order": "spins opposed in half of the U–U pairs at 4.14 Å, 3/4 at 5.59 Å, 3/4 at 5.82 Å and half at 5.85 Å", "energy_meV_per_magnetic_atom": -39}, {"order": "spins opposed in none of the U–U pairs at 4.14 Å, all at 5.59 Å, all at 5.82 Å and none at 5.85 Å", "energy_meV_per_magnetic_atom": -34}, {"order": "spins opposed in all of the U–U pairs at 4.14 Å, half at 5.59 Å, half at 5.82 Å and none at 5.85 Å", "energy_meV_per_magnetic_atom": -32}, {"order": "parallel spins", "energy_meV_per_magnetic_atom": 0}]}, "measured": ["The measured magnetic order is antiferromagnetic, down to 1.8 K, from susceptibility and heat capacity, on a single crystal (Szlawska et al., Scientific Reports, 2023).", "A real order can be non-collinear, or repeat over a longer distance than any of the few arrangements that are calculated."], "ground_state": {"method": "r²SCAN", "program": "dft", "energy_above_hull_meV_per_atom": 16}, "notes_on_the_results": {"notes": ["By their coarse meshes of k-points, the list's energies can be several meV off.", "The crystal lies 16 meV per atom above another structure of this formula, one from the Materials Project in space group I4/mmm.", "Spins are opposed in half of the U–U pairs at 4.14 Å and in half at 5.60 Å. The spins form (100) layers 2.1 Å apart, two up and two down.", "This is the lowest state found from eight collinear starts. The list's distances and energies, per U, are from rougher runs with fewer k-points, on the structure relaxed from parallel spins. With the two compared states relaxed and with the full k-points, this state lies 39 meV per U below parallel spins. The list leaves out further states, from −19.0 up.", "In its magnetic order, a distortion shifts atoms by up to 0.03 Å, which is averaged out in the structure that is given."]}}